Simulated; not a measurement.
{"formula": "Cr2ZnN", "space_group": "R3m", "property": "magnetocrystalline anisotropy and orbital moments", "method": {"name": "r²SCAN with spin–orbit coupling, in the projected form, by second variation, summed by tetrahedra, without the spins' canting", "program": "dft", "known_error": "On 20 ferromagnetic metals in our tests, given their measured structures and orders, it had the measured easy direction for 16 and the anisotropy constant within a factor of two for 10, but another order can reverse its sign. r²SCAN has no unique form for spins that can tilt. On 60 random magnets with small cells, in the DFT code but with smearing, older PAW data and coarser k-meshes, the spin–orbit part in its multicollinear form, which we trust less, differed from the projected form's by a median of 21%, and had the other sign for 6."}, "notes": ["The anisotropy is for 0 K, and includes the dipolar energy. We haven't tested the orbital moments against measurements.", "The remaining notes are on the crystal's structure and ground state.", "A non-collinear magnetic order, of which none was calculated, may be lower.", "r²SCAN can give a metal moments that are too large, or that the real one lacks, and can choose the wrong order.", "r²SCAN puts the magnetic metals Cr, Fe and Co too low in energy beside many of their compounds, so this crystal's energy above the hull may be too high."], "caution": "The crystal's structure or ground state is in some doubt; see the notes after the results.", "values": {"anisotropy_constant_MJ_per_m3": 0.26, "anisotropy_energy_meV_per_magnetic_atom": 0.038, "easy_axis": "[1 0.50 0.30]", "hard_axis": "b", "direction_is_clear_of_the_k_point_error": true, "orbital_moments_μB": {"spins along [1 0.50 0.30]": {"Cr1": -0.014, "Cr2": -0.014}, "spins along [1 0.50 −0.05]": {"Cr1": -0.016, "Cr2": -0.015}}}, "structure": {"cell": {"a": 2.799, "c": 20.33}, "sites": [["Cr", "3a", 0, 0, 0], ["Cr", "3a", 0, 0, 0.216], ["Zn", "3a", 0, 0, 0.4405], ["N", "3a", 0, 0, 0.6081]], "relaxed_in": "r²SCAN", "starting_structure": "a calculated one from the Alexandria database"}, "ground_state": {"method": "r²SCAN", "program": "dft", "energy_above_hull_meV_per_atom": 126, "magnetic_order": "antiferromagnetic"}, "notes_on_the_results": {"notes": ["In the calculated order, spins are opposed in 2/3 of the Cr1–Cr1 pairs at 2.80 Å and in 2/3 of the Cr2–Cr2 pairs at 2.80 Å. An element's sites are numbered as they come in the structure. The real crystal's pattern can be another.", "Spin–orbit coupling is added to the collinear state by second variation. In r²SCAN the spin moments within atomic spheres are Cr1 ±2.16, Cr2 ±2.16 μB.", "The easiest direction is [1 0.50 0.30]. Spins along [1 0.50 −0.05] cost 0.0376 meV per magnetic atom more, and along b, the hardest, 0.0768. The barrier between the first two is K = 0.262 MJ/m³, to within about 0.007 from the k-points and how they are summed. The order has less symmetry than the crystal, and this is for the domain whose spins are reversed by the shortest step along [110] and kept by that along b.", "In meV per magnetic atom, the energy along [1 0.50 −0.05] less that along [1 0.50 0.30] is made of +0.0209 from spin–orbit coupling in second variation with smearing, +0.0020 from removing the smearing and +0.0148 from the dipolar fields between the atoms (without a sample's shape). Half the change in each element's spin–orbit energy is Cr +0.0267, Zn −0.0049, N −0.0003. That splits what two elements cause together equally between them, and would add up to the first part if second order were exact.", "Orbital moments are means over a site's atoms, projected on orthogonalised (Löwdin) atomic orbitals, in second variation, and positive where parallel to the atom's spin.", "The dipolar part is summed over the spin density of the run without spin–orbit coupling. It leaves out each atom's field on itself, taking an atom to be all the points that lie nearest to it. With touching spheres as the atoms, it would be +0.0153 meV per magnetic atom, in place of +0.0148.", "In its projected form, r²SCAN sees the spin density only along the direction that is being tested, so a tilt of the spins away from that direction has no exchange field. Symmetry lets the spins cant when they lie along some of these directions. The projected form leaves out the energy of that canting, which can exceed the whole anisotropy, and reverse its sign.", "The finest k-mesh has 1,792 points. The directions' energies are summed on it by tetrahedra, which have no smearing but converge more slowly with the k-mesh. The density, the spin and orbital moments and the elements' shares have a Gaussian smearing of 0.1 eV. The PAW data and the cutoff, of 561 eV, are the defaults of the DFT code.", "The remaining notes are on the crystal's structure and ground state.", "In its magnetic order, a distortion strains the crystal by up to 0.9% and shifts atoms by up to 0.06 Å, which is averaged out in the structure that is given."]}, "run_times": {"this_property": ["r²SCAN single point (16 atoms, 224 k-points, spin-polarised): 74 s on 8 vCPUs (Intel Xeon).", "NumPy and SciPy, dipolar sum over the spin density: 7 s on 8 vCPUs (Intel Xeon).", "r²SCAN single point with force-theorem magnetic anisotropy, continued from the converged state (16 atoms, 224 k-points, 1,792-point k-mesh for the non-self-consistent bands, spin-polarised): 24 min on 8 vCPUs (Intel Xeon).", "Together these used 3.4 vCPU-hours."]}}